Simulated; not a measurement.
{"formula": "CuNbO3", "space_group": "P2_1/c", "property": "band gap under pressure", "method": {"name": "r²SCAN, from cells of slightly less and more volume with the shape and atoms relaxed, at 0 K", "program": "dft", "known_error": "In our tests of r²SCAN on nine mostly stiff crystals without moments, the gap's dE/d ln V was on average 1.0 eV from the measured one and its dE/dP 7 meV per GPa, though a soft crystal's error per GPa can be many times that."}, "notes": ["The remaining notes are on the crystal's structure and ground state.", "A real form can lie above another if it is made at high pressure or temperature. DFT can also misrank two forms, as r²SCAN puts rutile above anatase, and hcp Co above bcc.", "r²SCAN binds monovalent Cu in oxides too weakly against divalent Cu and the metal, by about 0.1 eV for each Cu atom in our test against measurement. So it makes Cu₂O unstable against CuO and Cu, though the real one is stable.", "r²SCAN puts Cu's and Ag's filled d levels too high, so such a compound's gap is typically 0.8 to 1.5 eV too narrow, and can close."], "caution": "Some of these results are doubtful; see the notes after them.", "values": {"gap_slope_with_pressure_meV_per_GPa": null, "gap_slope_with_log_volume_eV": null, "least_direct_gap_slope_with_log_volume_eV": null, "hydrostatic_bulk_modulus_GPa": 181}, "structure": {"cell": {"a": 5.65, "b": 5.115, "c": 7.685, "beta": 95.34}, "sites": [["Cu", "4e", 0.2401, 0.2302, 0.0026], ["Nb", "4e", 0.2584, 0.7321, 0.2815], ["O", "4e", 0.0527, 0.0646, 0.8079], ["O", "4e", 0.2469, 0.6215, 0.0056], ["O", "4e", 0.437, 0.0549, 0.1917]], "relaxed_in": "r²SCAN", "starting_structure": "a calculated one from the Open Quantum Materials Database"}, "ground_state": {"method": "r²SCAN", "program": "dft", "energy_above_hull_meV_per_atom": 73, "band_gap_eV": 0.82, "magnetic_order": "none"}, "notes_on_the_results": {"notes": ["With 2% less and more volume (steps of 0.02 in ln V), and the shape and atoms relaxed, the pressure changes by +3.83 and −3.39 GPa, which is a bulk modulus of 181 GPa. Each 1% of volume changes a by 0.23%, b by 0.26% and c by 0.53%, and the angles too.", "The r²SCAN gap changes by +36 meV when squeezed and by −17 meV when stretched. Those make no single slope. The squeezed side alone gives a dE/d ln V of −1.80 eV and the stretched side −0.85, and neither counts as a result.", "The least direct gap changes by +43 meV when squeezed and by −22 meV when stretched. Those make no single slope. The squeezed side alone gives a dE/d ln V of −2.16 eV and the stretched side −1.10, and neither counts as a result.", "The remaining notes are on the crystal's structure and ground state.", "Another structure of this formula, a measured one (COD 1530352) in space group C2/m, lies 41 meV per atom below the crystal."]}, "run_times": {"this_property": ["r²SCAN relaxation in a fixed cell, 9 runs (20 atoms, 168 k-points): from 14 s (2 steps) to 41 s (6 steps) on 16 vCPUs (AMD EPYC), summing to 4.3 min.", "r²SCAN single point with band energies, 3 runs (20 atoms, 96 k-points, bands at 45 k-points): 9 to 11 s each on 16 vCPUs (AMD EPYC), summing to 31 s.", "Together these used 77 vCPU-minutes."]}}